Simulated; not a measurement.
{"formula": "MgGaAlSe4", "space_group": "I-4", "property": "dielectric response", "method": {"name": "r²SCAN perturbation theory for the field, and r²SCAN+rVV10 finite displacements for the vibrations, at 0 K", "program": "dft", "known_error": "In our tests against measurements, in r²SCAN, electronic permittivities of main-group and closed-shell compounds were typically 4% too high (65 crystals), and static ones under 20 were 4% off (85, mostly measured at room temperature)."}, "notes": ["The indices and the reflectance, at normal incidence, hold well below the gap and above the vibrations, and the polarisability is by Clausius and Mossotti's relation. A single permittivity is a mean over directions, and the single index and the reflectance follow from the mean electronic permittivity. The principal indices are listed lowest first, and the birefringence is their spread.", "Tensors have x along a and y in the plane of a and b, and a Born tensor is that of the atom at its site's listed position, with a row for each direction of the field.", "The listed frequencies are harmonic, at Γ and transverse, with each degenerate set given once. Stability away from Γ wasn't calculated.", "The static permittivity is for a cell that keeps its shape, so it leaves out any part from a piezoelectric strain.", "The remaining notes are on the crystal's structure and ground state.", "The gap in r²SCAN+rVV10 is typically 20 to 30% too narrow, by our tests."], "structure": {"cell": {"a": 5.729, "c": 10.701}, "sites": [["Mg", "2a", 0, 0, 0], ["Ga", "2b", 0, 0, 0.5], ["Al", "2c", 0, 0.5, 0.25], ["Se", "8g", 0.2335, 0.2419, 0.636]], "relaxed_in": "r²SCAN+rVV10", "starting_structure": "a calculated one, made by putting other elements into a structure from the Materials Project or the Crystallography Open Database and relaxing it with the learned potential PET-OMat"}, "values": {"static_permittivity": 8.11, "electronic_permittivity": 5.47, "ionic_permittivity": 2.65, "refractive_index": 2.34, "principal_refractive_indices": [2.322, 2.322, 2.369], "birefringence": 0.047, "reflectance_below_the_gap": 0.161, "electronic_polarisability_Å3_per_formula_unit": 25.1, "static_permittivity_tensor": [[8.01, 0, 0], [0, 8.01, 0], [0, 0, 8.33]], "electronic_permittivity_tensor": [[5.39, 0, 0], [0, 5.39, 0], [0, 0, 5.61]], "born_charges_e": [{"site": "Mg", "mean": 2.03, "tensor": [[2.17, -0.25, 0], [0.25, 2.17, 0], [0, 0, 1.74]]}, {"site": "Ga", "mean": 2.6, "tensor": [[2.51, 0.46, 0], [-0.46, 2.51, 0], [0, 0, 2.77]]}, {"site": "Al", "mean": 2.44, "tensor": [[2.32, -0.52, 0], [0.52, 2.32, 0], [0, 0, 2.69]]}, {"site": "Se", "mean": -1.77, "tensor": [[-1.94, -0.21, -0.49], [-0.37, -1.57, 0.31], [-0.54, 0.34, -1.8]]}], "infrared_active_frequencies_cm-1": [83, 104, 118, 135, 239, 252, 276, 284, 329, 369], "permittivity_that_each_adds": [0.24, 0.04, 0.1, 0.07, 0.41, 0.27, 0.6, 0.42, 0.1, 0.39], "other_optical_frequencies_cm-1": [134, 181, 209], "highest_polar_longitudinal_frequency_cm-1": 394}, "ground_state": {"method": "r²SCAN+rVV10", "program": "dft", "energy_above_hull_meV_per_atom": 1, "magnetic_order": "none"}, "notes_on_the_results": {"notes": ["Of the 2.65 that the ions add to the mean permittivity, 0.60 comes from the vibration at 276 cm⁻¹ (kinetic energy 81% Mg and 18% Se), 0.42 from that at 284 cm⁻¹ (65% Mg and 28% Se) and 0.41 from that at 239 cm⁻¹ (53% Ga and 46% Se). The lowest vibration that adds 0.1 or more is at 83 cm⁻¹ (82% Se), and adds 0.24. The polar vibrations' mean frequency, weighted by what each adds and taken over inverse squares, is 185 cm⁻¹.", "The lowest optical vibration's kinetic energy is 82% Se, and the highest one's 83% Al and 16% Se."]}, "run_times": {"this_property": ["r²SCAN+rVV10 finite-difference Γ-point phonons with their ground state (7 atoms, 5×5×5 k-mesh): 41 s on 16 vCPUs (AMD EPYC).", "r²SCAN DFPT permittivity and Born charges with their ground state (7 atoms, 5×5×5 k-mesh, further k-points of its own for the field's response): 15 s on 16 vCPUs (AMD EPYC).", "Together these used 15 vCPU-minutes."]}}